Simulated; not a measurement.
{"formula": "CsMgPO4·6H2O", "space_group": "P6_3mc", "property": "lattice thermal conductivity", "of": {"temperature_K": 300}, "method": {"name": "the phonons' Boltzmann equation by relaxation times, with three-phonon and isotope scattering, and wave-like tunnelling between branches, on forces from r²SCAN+rVV10", "program": "The DFT code and phono3py 4.13, with our own scripts for the force constants", "known_error": "In our tests near 300 K, some in PBEsol, crystals that were too anharmonic for this method or had imaginary modes came out at 0.3 to 4 times the measured value."}, "notes": ["Hydrogen's zero-point motion is large, and its effect on the force constants is left out. An element's sites are numbered in the order in which the structure lists them.", "The remaining notes are on the crystal's structure and ground state.", "The gap in r²SCAN+rVV10 is typically 20 to 30% too narrow, by our tests."], "caution": "Some of these results are doubtful; see the notes after them.", "structure": {"cell": {"a": 6.8, "c": 12.026}, "sites": [["Cs", "2b", "1/3", "2/3", -0.0049], ["Mg", "2b", "1/3", "2/3", 0.3807], ["H", "6c", 0.116, 0.884, 0.4264], ["H", "6c", 0.1626, 0.8374, 0.5516], ["H", "12d", 0.0195, 0.393, 0.7439], ["P", "2a", 0, 0, 0.2219], ["O", "2a", 0, 0, 0.3503], ["O", "6c", 0.124, 0.876, 0.6805], ["O", "6c", 0.186, 0.814, 0.4722], ["O", "6c", 0.4801, 0.5199, 0.2838]], "relaxed_in": "r²SCAN+rVV10", "starting_structure": "a measured one from the Crystallography Open Database"}, "values": {"conductivity_W_per_m_K": null}, "ground_state": {"method": "r²SCAN+rVV10", "program": "dft", "energy_above_hull_meV_per_atom": 0, "magnetic_order": "none"}, "notes_on_the_results": {"notes": ["The conductivity isn't settled, since the fitted force constants give imaginary phonons, among them one of 7i cm⁻¹ at Γ, moving the atoms mostly perpendicular to c, with 97% of its kinetic energy on O (61% on O3 and 25% on O2), which may be the fit's error or a real instability.", "With the imaginary modes simply left out, phono3py gives 1.1 W/(m K) at 300 K, as a mean over directions. That is by relaxation times and tunnelling, and without four-phonon scattering. It may be far off, and counts as no value. In our test in DFT, five real crystals with modes of up to 110i cm⁻¹ came out at 0.3 to 1.9 times their measured conductivities.", "Its harmonic spectrum, by frozen waves, leaves it unsettled whether any mode is imaginary. The lowest came out at 19i cm⁻¹ at Γ."]}, "run_times": {"this_property": ["Drawing of randomly displaced supercells: 4 s on 4 vCPUs (AMD EPYC).", "r²SCAN+rVV10 single point, 32 runs: from 8 s (150 atoms, 2 k-points) to 28 s (250 atoms, 4 k-points) on 16 vCPUs (AMD EPYC), summing to 8.0 min.", "r²SCAN DFPT permittivity and Born charges with their ground state (50 atoms, 32 k-points, further k-points of its own for the field's response): 28 s on 16 vCPUs (AMD EPYC).", "phono3py, harmonic phonons, after a fit of force constants to given forces (50 atoms, 75 q-points): 2.1 min on 16 vCPUs (AMD EPYC).", "phono3py, phonon Boltzmann transport by relaxation times with three-phonon scattering, after a fit of force constants to given forces (50 atoms, 75 q-points): 3.1 min on 16 vCPUs (AMD EPYC).", "Together these used 3.7 vCPU-hours."]}}